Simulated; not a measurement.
{"formula": "In2Se3", "space_group": "Cc", "property": "Seebeck coefficient against doping and temperature", "of": {"carriers": "electrons"}, "method": {"name": "Boltzmann equation at a constant relaxation time, on r²SCAN's bands with spin–orbit coupling and without rVV10", "program": "The DFT code and BoltzTraP2 26.3.1", "known_error": "In our only tests with gaps over 1 eV in r²SCAN, on three oxides and TiCoSb, whose gaps reach 2.2 eV, it fell short of all 14 measured coefficients, typically by a third."}, "notes": ["BoltzTraP2 interpolated the bands from 183 k-points that symmetry leaves distinct, and misses further points near the edges by about 2 meV.", "Each mass is that of one parabolic band with as many electrons and the same conductivity or Seebeck coefficient.", "The values without an axis are for grains of all orientations side by side. In so low a symmetry the axes are the conductivity's principal ones, which are found anew at each doping and temperature.", "While one sign of carrier conducts, the coefficient depends on how the relaxation time changes with energy, and not on its length. The second set of values has scattering in proportion to the density of states, which in doped crystals missed measurements by more, nearly always falling short, and sometimes had the wrong sign.", "The highest power factor is sought among the dopings of 10¹⁷ to 10²¹ per cm³ that give the coefficient the carriers' own sign, and leave the Fermi level within 0.5 eV of the gap.", "Doping only moves the Fermi level in the static crystal's bands, which is crude at 10²¹ per cm³. Phonon drag and polarons are left out, and whether the crystal can be so doped or so heated isn't calculated."], "caution": "Some of these results are doubtful; see the notes after them.", "values": {"net_doping_per_cm3": [1e+18, 1e+19, 1e+20, 1e+21], "seebeck_coefficient_microvolt_per_K": {"300 K": [-252, -94, -27, null], "600 K": [-344, -164, -54, null], "900 K": [-402, -215, -81, null]}, "seebeck_coefficient_with_scattering_by_density_of_states_microvolt_per_K": {"300 K": [-200, -55, -4, null], "600 K": [-285, -109, -11, null], "900 K": [-336, -151, -21, null]}, "seebeck_coefficient_by_axis_microvolt_per_K": {"best conducting": {"300 K": [-251, -94, -27, null], "600 K": [-344, -164, -55, null], "900 K": [-400, -216, -84, null]}, "second": {"300 K": [-252, -94, -26, null], "600 K": [-344, -163, -52, null], "900 K": [-401, -214, -78, null]}, "third": {"300 K": [-253, -95, -27, null], "600 K": [-346, -165, -54, null], "900 K": [-403, -216, -82, null]}}, "conductivity_over_relaxation_time_1e18_per_ohm_m_s": {"300 K": [0.18, 1.6, 11, null], "600 K": [0.16, 1.5, 10, null], "900 K": [0.14, 1.3, 9.9, null]}, "conductivity_over_relaxation_time_by_axis_1e18_per_ohm_m_s": {"best conducting": {"300 K": [0.19, 1.7, 11, null], "600 K": [0.17, 1.6, 11, null], "900 K": [0.15, 1.4, 11, null]}, "second": {"300 K": [0.17, 1.6, 10, null], "600 K": [0.16, 1.5, 10, null], "900 K": [0.14, 1.3, 9.5, null]}, "third": {"300 K": [0.16, 1.5, 10, null], "600 K": [0.15, 1.4, 9.9, null], "900 K": [0.14, 1.3, 9.5, null]}}, "undoped_seebeck_coefficient_microvolt_per_K": {"600 K": -604, "900 K": -436}, "undoped_seebeck_coefficient_with_scattering_by_density_of_states_microvolt_per_K": {"600 K": -835, "900 K": -548}, "undoped_seebeck_coefficient_by_axis_microvolt_per_K": {"best conducting": {"600 K": -344, "900 K": -281}, "second": {"600 K": -758, "900 K": -521}, "third": {"600 K": -823, "900 K": -561}}, "undoped_conductivity_over_relaxation_time_1e18_per_ohm_m_s": {"600 K": 0.00026, "900 K": 0.013}, "undoped_conductivity_over_relaxation_time_by_axis_1e18_per_ohm_m_s": {"best conducting": {"600 K": 0.00032, "900 K": 0.015}, "second": {"600 K": 0.00023, "900 K": 0.012}, "third": {"600 K": 0.00022, "900 K": 0.011}}, "undoped_carriers_of_each_sign_per_cm3": {"600 K": 1400000000000000.0, "900 K": 7.8e+16}, "fermi_level_above_the_conduction_band_bottom_eV": {"300 K": [0.0, 0.1, 0.39, null], "600 K": [-0.07, 0.07, 0.38, null], "900 K": [-0.17, 0.03, 0.36, null]}, "conductivity_mass_in_electron_masses": {"300 K": [0.16, 0.18, 0.27, null], "600 K": [0.18, 0.19, 0.27, null], "900 K": [0.2, 0.21, 0.28, null]}, "seebeck_mass_in_electron_masses": {"300 K": [0.15, 0.16, 0.19, null], "600 K": [0.16, 0.16, 0.2, null], "900 K": [0.17, 0.17, 0.2, null]}, "highest_power_factor_over_relaxation_time_1e10_W_per_m_K2_s": {"300 K": 1.5, "600 K": 4.0, "900 K": 7.2}, "doping_at_that_power_factor_per_cm3": {"300 K": 5e+18, "600 K": 2e+19, "900 K": 3e+19}, "seebeck_coefficient_at_that_power_factor_microvolt_per_K": {"300 K": -131, "600 K": -136, "900 K": -135}, "gap_of_these_bands_eV": 1.0}, "structure": {"cell": {"a": 7.093, "b": 12.275, "c": 7.077, "beta": 109.23}, "sites": [["In", "4a", 0, 0.0847, 0], ["In", "4a", 0.0281, 0.2558, 0.5036], ["Se", "4a", 0.1249, 0.4243, 0.3517], ["Se", "4a", 0.138, 0.2669, 0.8956], ["Se", "4a", 0.1781, 0.0801, 0.3912]], "relaxed_in": "r²SCAN+rVV10", "starting_structure": "a calculated one from the Alexandria database"}, "ground_state": {"method": "r²SCAN+rVV10", "program": "dft", "energy_above_hull_meV_per_atom": 9, "magnetic_order": "none"}, "notes_on_the_results": {"notes": ["The bands have a gap of 1.00 eV, against a gap of 1.04 eV without spin–orbit coupling.", "Within 0.3 eV of their bottom, the conduction bands have minima at Γ (one valley).", "The undoped values hang on the gap, and the coefficient above all on the assumption that electrons and holes have the same relaxation time. At 600 and 900 K they hold only for a perfect crystal, since a real one's defects can outnumber so few carriers. At 600 K the coefficient can be tens of μV/K off, since the sums count no state over 18 kT from the Fermi level. At 300 K the gap is too wide for the sums to give them.", "A null Seebeck coefficient at one doping is where the Fermi level would lie over 0.5 eV beyond the gap, which wasn't calculated.", "The remaining notes are on the crystal's structure and ground state.", "The crystal lies 9 meV per atom above another structure of this formula, one built by analogy with a form of In₂S₃, in space group I4_1/amd.", "At its size, the gap in r²SCAN+rVV10 is typically 20 to 40% too narrow, by our tests, and can be under half the real one."]}, "run_times": {"this_property": ["r²SCAN single point, 2 runs (10 atoms): 14 s (36 k-points) and 36 s (135 k-points) on 4 vCPUs (AMD EPYC).", "r²SCAN single point with band energies, 2 runs (10 atoms, 36 k-points): 15 s (bands at 5 k-points) and 38 s (bands at 64 k-points) on 4 vCPUs (AMD EPYC).", "r²SCAN+SOC single point with band energies, 4 runs (10 atoms, 36 k-points): from 18 s (bands at 5 k-points) to 70 s (bands at 71 k-points) on 16 vCPUs (AMD EPYC), summing to 2.9 min.", "BoltzTraP2, band interpolation and Boltzmann transport (10 atoms, 14 bands, 183 irreducible k-points): 16 s on 4 vCPUs (AMD EPYC).", "BoltzTraP2, band interpolation and search for valleys (10 atoms, 14 bands, 183 irreducible k-points): 10 s on 4 vCPUs (AMD EPYC).", "Together these used 55 vCPU-minutes."]}}